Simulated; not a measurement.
{"formula": "MgAl2O4", "space_group": "Pnma", "property": "band gap", "method": {"name": "HSE06, without phonons or spin–orbit coupling, but for the values that name the coupling", "program": "dft", "known_error": "In our tests on crystals other than halides to which it gave 4 to 6 eV, HSE06 missed 14 measured band gaps by 0.4 eV on average, nearly always too narrow, and 28 edges of absorption by as much, either way."}, "notes": ["The remaining notes are on the crystal's structure and ground state.", "A crystal with this formula and space group has been made, but this one began from another, predicted structure, and needn't have the same arrangement of atoms."], "structure": {"cell": {"a": 9.198, "b": 3.009, "c": 9.711}, "sites": [["Mg", "4c", 0.16, 0.25, 0.2309], ["Al", "4c", 0.1083, 0.25, 0.5731], ["Al", "4c", 0.1121, 0.25, 0.9159], ["O", "4c", 0.0239, 0.25, 0.3931], ["O", "4c", 0.2034, 0.25, 0.7503], ["O", "4c", 0.2624, 0.25, 0.0288], ["O", "4c", 0.4897, 0.25, 0.3974]], "relaxed_in": "r²SCAN", "starting_structure": "a calculated one from the Open Quantum Materials Database"}, "values": {"band_gap_eV": 5.87, "gap_type": "direct", "valence_top_at": "Γ", "conduction_bottom_at": "Γ", "least_direct_gap_eV": 5.87, "band_gap_with_spin_orbit_eV": 5.87}, "ground_state": {"method": "r²SCAN", "program": "dft", "energy_above_hull_meV_per_atom": 83, "band_gap_eV": 4.89, "magnetic_order": "none"}, "notes_on_the_results": {"notes": ["Spin–orbit coupling doesn't change the gap in r²SCAN on this structure, and so is taken not to change HSE06's.", "The remaining notes are on the crystal's structure and ground state.", "The crystal lies 83 meV per atom above another structure of this formula, a measured one (COD 9005807) in space group Fd-3m."]}, "run_times": {"this_property": ["HSE06 single point with band energies (28 atoms, 24 k-points, bands at 2 k-points): 17 s on 16 vCPUs (AMD EPYC).", "r²SCAN+SOC single point with band energies (28 atoms, 40 k-points, with a search for the band edges over many further k-points): 13 s on 16 vCPUs (AMD EPYC).", "Together these used 8.0 vCPU-minutes.", "Of these, the runs added for a study of the band edges with spin–orbit coupling (methods run: r²SCAN+SOC) used 3.5 vCPU-minutes.", "A calculation may also rest on runs that weren't added for it."]}}